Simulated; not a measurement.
{"material": "bilayer CuI", "family": "bilayers of layered halides, oxides and other crystals", "design": {"layer": "CuI"}, "joint": "bilayer CuI", "method": "Two layers in vacuum, at 0 K, with their atoms and lattice relaxed in r²SCAN+rVV10 (PAW, 500 eV, and 700 eV for the lattice). They are also pressed up to 1.2 Å closer and relaxed again, and the lower minimum is kept. Stiffnesses are those between the layers' centres of mass, with each plane of atoms free to move as a whole, and that for shear is the mean of two directions. The parted layers keep the joint's lattice. Where a crystal has two unlike gaps that alternate, only one is calculated. Band gaps are found on a k-mesh, where any spin–orbit shift is r²SCAN's, and any shift to HSE06 is interpolated from a mesh that may be coarser. Energies and forces have no spin–orbit coupling or dipole correction. No other stacking, magnetic order or charge-density wave is sought.", "check_against_measurements": {"summary": "The gap was compared with those of 43 bulk crystals (Crystallography Open Database), 36 of them with halogens outermost. On the 40 that gave a value it was 0.02 Å too wide on average, and 0.11 Å off in a change between two of them, against 1.0 Å for predicting none. Only three had gaps under 2 Å, which came out about 0.16 Å too narrow, and without them the error is 0.09 Å against 0.46. All but one had at most 8 atoms in a layer's cell, as only half of the list does. The comparison leaves out hydroxides, which are unchecked, and five layers with pnictogens outermost that had been compared earlier, one of which was 1.1 Å wider than its bulk crystal. The stiffnesses were compared with 13 crystals' each, nearly all from a bulk crystal's elastic constants or vibrations, which needn't be a bilayer's. A change in the shear stiffness was off by a factor of 2.3, against 2.7 for predicting none, and one in the normal stiffness by a factor of 2.6, which is no better than predicting none. Without that same pnictogen the factors are 1.5 and 1.9. The work of separation is unchecked.", "properties": {"gap between the layers": {"bar": "met", "least_change_taken_as_resolved": "0.35 Å"}}, "failed": {"normal stiffness": "an error in a change of 0.96 in the logarithm, against a bar of 0.25 and 0.88 for predicting no change"}}, "start": "The layers began as they lie in a library's structure of the crystal, in space group 156, which a learned potential had relaxed. Their gap began at 3.67 Å. Once relaxed, they were pressed 1.2 Å closer and relaxed again, which led to the same energy, within 0.002 J/m².", "spins": "The calculation has no spin polarisation, since parallel spins didn't lower the energy of one layer, as it began, by over 5 meV a cell.", "k_mesh": [15, 15], "values": {"normal_stiffness_GPa_per_nm": 44.9, "breathing_mode_per_cm": 24.1, "breathing_mode_share_of_rigid_motion": 1.0, "shear_stiffness_GPa_per_nm": 9.2, "shear_modes_per_cm": [10.9, 10.9], "gap_between_outermost_nuclei_angstrom": 3.395, "nearest_atoms": "I–I", "nearest_distance_angstrom": 4.14, "work_of_separation_J_per_m2": 0.251, "rigid_pull_angstrom_and_J_per_m2": [[-0.3635, 0.0458], [-0.1835, 0.0097], [-0.0035, 0.0], [0.1765, 0.0062], [0.3565, 0.0214], [0.5365, 0.0408], [0.7165, 0.0617], [0.8965, 0.0822], [1.0765, 0.1014]], "one_layer_as_it_lies_in_the_joint": {"method": "HSE06 plus r²SCAN's spin–orbit shift", "band_gap_eV": 3.2}, "bilayer": {"method": "HSE06 plus r²SCAN's spin–orbit shift", "band_gap_eV": 3.0}}, "structure_before_relaxing": {"lattice_angstrom": [[4.1626, 0.0, 0.0], [-2.0813, 3.6049, 0.0], [0.0, 0.0, 25.92]], "symbols": ["Cu", "I", "I", "Cu", "Cu", "Cu", "I", "I"], "positions_angstrom": [[0.0, 0.0, 9.902], [2.081, 1.202, 11.125], [0.0, 0.0, 7.305], [2.081, 1.202, 8.525], [0.0, 2.403, 16.015], [0.0, 0.0, 17.392], [0.0, 0.0, 14.795], [0.0, 2.403, 18.615]], "layer": [0, 0, 0, 0, 1, 1, 1, 1]}, "structure": {"lattice_angstrom": [[4.0987, 0.0, 0.0], [-2.0493, 3.5495, 0.0], [0.0, 0.0, 25.92]], "symbols": ["Cu", "I", "I", "Cu", "Cu", "Cu", "I", "I"], "positions_angstrom": [[0.0, 0.0, 10.031], [2.049, 1.183, 11.265], [0.0, 0.0, 7.452], [2.049, 1.183, 8.694], [0.0, 2.366, 15.891], [0.0, 0.0, 17.231], [0.0, 0.0, 14.66], [0.0, 2.366, 18.471]], "layer": [0, 0, 0, 0, 1, 1, 1, 1]}, "run_times": ["r²SCAN+rVV10 single points (4 atoms): 17 s on 4 vCPUs (AMD EPYC).", "r²SCAN+rVV10 single points (4 atoms): 11 s on 16 vCPUs (AMD EPYC).", "r²SCAN+rVV10 relaxation of the lattice in the DFT code, 2 runs (8 atoms): 72 to 111 s each on 16 vCPUs (AMD EPYC).", "r²SCAN+rVV10 relaxation (8 atoms): 9 s on 16 vCPUs (AMD EPYC).", "r²SCAN+rVV10 relaxation, 2 runs (4 atoms): 37 to 48 s each on 4 vCPUs (AMD EPYC).", "r²SCAN+rVV10 single points, 6 runs (8 atoms): 91 to 246 s each on 16 vCPUs (AMD EPYC, Intel Xeon).", "r²SCAN+rVV10 band edges, 4 runs (4 to 8 atoms): 7 to 20 s each on 16 vCPUs (AMD EPYC).", "r²SCAN spin–orbit band edges, 2 runs (4 to 8 atoms): 30 to 72 s each on 16 vCPUs (AMD EPYC).", "HSE06 band edges, 2 runs (4 to 8 atoms): 16 to 61 s each on 16 vCPUs (AMD EPYC)."]}